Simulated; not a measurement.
{"formula": "FeTiO3", "space_group": "P1", "property": "the band gap in the modified Becke–Johnson potential, a semilocal stand-in for a hybrid", "method": {"name": "the mBJ potential, starting from the crystal as relaxed in r²SCAN+U (U = 2.5 eV on Fe and 1.4 eV on Ti)", "program": "VASP 6.6.1", "run_in": "mBJ", "in_general": "Tran and Blaha's potential (2009) is made for gaps. It is self-consistent on the ground state's structure and magnetic order, without spin–orbit coupling. In our tests against measured gaps, it erred by 0.2 eV without bias for 29 common s–p semiconductors, where r²SCAN was 0.55 too low. mBJ averaged 0.7 too low for wide-gap insulators, 0.4 for empty d shells and 1.3 for copper(I). Open d shells can be far off. VASP gives the potential and its levels, and our own scripts find the band edges.", "caveats": ["The authors of mBJ fitted its two parameters to the measured band gaps of 23 solids, and this crystal may have been among them."]}, "values": {"band_gap_in_mBJ_in_eV": 1.63, "excess_of_the_least_direct_gap_over_the_band_gap_in_mBJ_in_eV": 0.05}, "structure": {"cell": {"a": 5.078, "b": 5.108, "c": 5.515, "alpha": 116.76, "beta": 90.01, "gamma": 119.75}, "sites": [["Fe", "1a", 0, 0, 0], ["Fe", "1a", 0.2949, 0.5789, 0.8706], ["Ti", "1a", 0.501, 0.9979, 0.497], ["Ti", "1a", 0.7912, 0.5811, 0.374], ["O", "1a", 0.0818, 0.7764, 0.1919], ["O", "1a", 0.2027, 0.8017, 0.6663], ["O", "1a", 0.426, 0.5145, 0.2059], ["O", "1a", 0.585, 0.4562, 0.6677], ["O", "1a", 0.6946, 0.1242, 0.2058], ["O", "1a", 0.8633, 0.0686, 0.6753]], "relaxed_in": "r²SCAN+U (U = 2.5 eV on Fe and 1.4 eV on Ti)", "starting_structure": "a measured one from the Crystallography Open Database"}, "notes_on_the_results": {"notes": ["Band gap in mBJ, by VASP, on the structure and in the magnetic order that r²SCAN+U gave: 1.63 eV, indirect. The least direct gap is 1.68 eV. That is in the zone of the magnetic cell, which is twice as large as the crystal's primitive cell and folds its bands. It has no U, but was started by a run in r²SCAN with one, in the ground state's filling of the d orbitals, and kept that filling.", "The potential's strength c, which follows from the cell's mean of |∇ρ|/ρ, is 1.42. Becke and Johnson's own potential has c = 1.", "Band gap in r²SCAN+U itself, by our DFT code in the ground state: 1.99 eV, indirect.", "Moments within atomic spheres in mBJ: Fe 3.45 μB (r²SCAN+U has 3.41)."]}, "run_times": {"this_calculation": ["VASP, mBJ ground state and band-edge search, including its r²SCAN+U start (20 atoms, 48 k-points, spin-polarised): 3.4 h on 16 vCPUs (AMD EPYC)."]}}